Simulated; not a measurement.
{"material": "amorphous SiO₂/largely crystalline HfO₂ with an oxide layer of 75% Lu and 25% Rb", "family": "dipole layers between amorphous silica and largely crystalline hafnia", "design": {"dopant": "Rb", "codopant": "Lu", "share": 75}, "added_cations_1e14_per_cm2": {"Lu": 5.44, "Rb": 1.81}, "method": "Learned potentials made this structure. NEP89 quenched the two films, and PET-MAD relaxed them, and then, with every mass set to 25 u, melted the middle of the stack at 5000 K, held it at 3200 K for 4.5 ps, cooled it to 1400 K in 9 ps and then to 100 K, and relaxed it. r²SCAN at 500 eV (PAW, Γ point, dipole correction) then relaxed it for up to 12 steps, towards 0.12 eV/Å. Atoms tagged 0 stayed where the potentials put them, and those tagged 2 moved as one body. The undoped stacks' and crystalline oxides' values were calculated beforehand in the DFT code, with the same PAW files. A threshold shift is the vacuum step of a blank, which is the same stack with a layer of HfO₂, less this stack's.", "check_against_measurements": "This method missed its check: for six elements, differences between mean shifts were 0.32 V off, where 0.25 was allowed and predicting no change gives 0.44. That supports a large change's direction, and not its size. The other quantities are unchecked. No measured shift was compared for Lu. No measured shift was compared for Rb.", "limits": "There is no silicon channel, gate metal or fixed charge, and the layer was put at the interface by hand. The potentials have no explicit long-range electrostatics. PET-MAD's energies favour large dipoles more than r²SCAN's do, so it probably exaggerates differences between layers. The slab's free faces can set its gap. The melt's height is fixed by an assumed volume for each oxide, which the added thickness mostly repeats.", "note": "This is one small glass. Its step scatters from glass to glass by 0.6 to 1.2 V, depending on the layer, so only the mean of many is a prediction. A state's shares are as the DFT code divides it among the atoms, and another division would give other shares.", "zero_of_the_shifts": "The blank only adds HfO₂ to HfO₂, which should shift nothing, yet its vacuum step lies 0.26 ± 0.05 V from that of the stack with no layer, for an unknown cause. So the zero of these shifts is unsure by about that much, and those from the blank were mostly more negative than the measured ones.", "threshold_shift_of_all_cells_V": {"mean": -0.663, "standard_error": 0.092, "cells": 127, "mean_from_the_stack_with_no_layer": -0.401}, "r2SCAN": {"vacuum_step_hafnia_less_silica_eV": -2.043, "slab_gap_eV": 2.982, "highest_filled_state_shares": {"Si": 0.0, "O": 0.79, "Hf": 0.0, "Lu": 0.21, "Rb": 0.0}, "lowest_empty_state_shares": {"Si": 0.0, "O": 0.39, "Hf": 0.61, "Lu": 0.0, "Rb": 0.0}, "threshold_shift_V": 0.349, "largest_force_left_eV_per_angstrom": 0.081, "dopants": {"Lu": {"effective_coordination_number": 4.7, "oxygen_bond_angstrom": 2.17, "share_of_its_oxygens_on_Si": 0.42, "share_of_its_oxygens_on_Hf": 0.62}, "Rb": {"effective_coordination_number": 8.53, "oxygen_bond_angstrom": 3.111, "share_of_its_oxygens_on_Si": 0.84, "share_of_its_oxygens_on_Hf": 0.32}}, "Si_O_Si_bridges": 41, "oxygens_on_one_Si": 14, "O_O_bonds": 0}, "structure_from_the_learned_potentials": {"cell_angstrom": [10.5, 10.5, 29.0], "elements": "Si O O O O O Si O O O O O Si Si O Si O O O Si O O O Si O Si Si Si O O Si Si O Si Si Si O O O Si Si O Si O O Si O O O O O Si O Si O O O O Si O Si O Si O O O O O O O O O O O O O O O Hf Hf O O O O O Hf Hf Hf Hf O O O O O O O Hf O Hf Hf O Hf O Hf Hf O O O O O Hf O O O O O O Hf O O O Hf O O Hf Hf O Hf O O Hf O Hf Hf O Hf O O O O O O Hf Hf Lu Lu O Lu Rb O Lu O O Lu O O O O Lu O Rb O", "tags": "110111110011111110000100100001110110001000001000001010101010001011100111111222121221212111212211212222212221112112122112121111122212212211122211111111111111111111", "positions_angstrom": [[1.13, 2.58, 12.762], [1.109, 6.281, 12.817], [5.498, 1.942, 7.683], [5.406, 8.426, 11.786], [9.543, 10.192, 14.303], [3.588, 7.597, 10.052], [2.453, 6.712, 9.331], [3.883, 4.82, 15.003], [8.62, 5.064, 6.583], [3.021, 6.167, 7.889], [3.027, 7.977, 12.613], [10.181, 2.058, 13.351], [3.846, 8.534, 11.37], [9.018, 1.253, 14.187], [7.674, 9.517, 11.615], [1.458, 7.882, 13.01], [7.373, 6.907, 11.09], [2.45, 4.68, 5.68], [6.457, 4.384, 7.912], [3.416, 8.642, 6.144], [3.221, 0.674, 7.323], [8.398, 5.787, 9.013], [1.993, 8.897, 6.94], [6.089, 3.212, 6.861], [0.724, 3.836, 11.846], [8.752, 9.887, 7.205], [2.376, 6.126, 6.375], [6.188, 8.374, 7.695], [5.011, 3.895, 5.857], [3.726, 1.728, 9.788], [0.792, 5.394, 11.509], [3.454, 1.143, 11.303], [9.232, 0.253, 5.906], [8.782, 6.735, 10.26], [2.975, 3.537, 15.243], [0.744, 7.982, 7.467], [3.233, 3.182, 7.676], [9.786, 8.64, 7.378], [1.139, 7.615, 8.99], [7.53, 5.58, 7.699], [8.826, 3.444, 6.484], [0.48, 1.343, 7.523], [0.002, 1.269, 5.964], [3.533, 9.895, 5.114], [1.915, 5.574, 10.342], [3.462, 3.5, 6.076], [7.404, 2.807, 6.013], [4.726, 8.61, 7.077], [8.807, 0.345, 8.525], [3.287, 2.171, 5.17], [9.223, 8.211, 9.894], [3.953, 1.818, 8.225], [9.815, 7.044, 15.508], [2.821, 0.724, 5.717], [9.794, 5.796, 11.081], [9.991, 2.781, 5.557], [4.574, 1.717, 12.254], [9.069, 2.975, 8.026], [6.747, 8.404, 10.864], [6.768, 6.92, 7.277], [9.789, 1.638, 8.584], [0.836, 6.633, 6.537], [0.831, 7.43, 15.927], [7.237, 9.408, 7.031], [3.444, 10.045, 11.035], [10.126, 1.501, 10.143], [8.953, 1.631, 15.814], [3.229, 7.18, 5.463], [1.272, 0.677, 5.203], [0.539, 8.861, 12.15], [7.616, 1.153, 13.459], [6.268, 8.615, 9.309], [1.598, 0.517, 18.967], [8.97, 5.417, 20.264], [1.576, 3.203, 18.926], [10.124, 5.44, 23.837], [2.067, 5.446, 23.876], [7.635, 3.698, 22.068], [2.552, 1.891, 17.563], [0.919, 0.191, 23.457], [8.101, 9.208, 16.352], [10.162, 3.69, 21.88], [2.068, 8.94, 23.876], [6.727, 3.422, 18.744], [4.869, 5.452, 23.818], [10.414, 0.066, 19.836], [3.5, 8.945, 22.342], [10.389, 3.798, 19.736], [2.47, 5.179, 18.127], [0.933, 5.65, 19.415], [4.87, 1.951, 23.82], [8.993, 8.969, 20.24], [10.161, 7.192, 21.88], [4.91, 7.197, 21.859], [0.963, 8.685, 19.722], [9.358, 0.132, 18.126], [8.752, 5.448, 22.364], [6.659, 0.595, 18.67], [8.752, 1.948, 22.364], [0.92, 7.193, 23.459], [7.637, 7.2, 22.069], [6.16, 0.2, 23.452], [4.869, 8.949, 23.816], [2.493, 9.084, 18.451], [0.921, 3.692, 23.459], [2.381, 0.192, 22.058], [4.909, 3.695, 21.863], [3.798, 2.189, 15.693], [6.07, 8.905, 19.973], [3.652, 5.406, 20.13], [6.162, 3.699, 23.451], [7.344, 5.26, 16.513], [9.235, 3.903, 18.136], [7.309, 5.45, 23.881], [4.129, 1.954, 20.173], [2.384, 3.695, 22.061], [10.124, 8.948, 23.836], [7.97, 7.217, 16.191], [9.38, 1.936, 20.081], [2.071, 1.941, 23.876], [8.966, 7.056, 18.192], [6.162, 7.2, 23.448], [3.985, 3.803, 18.044], [1.535, 6.211, 16.646], [5.017, 7.208, 19.605], [7.616, 5.303, 18.547], [3.831, 0.079, 17.977], [3.501, 1.944, 22.344], [7.312, 1.951, 23.886], [7.634, 0.201, 22.07], [4.993, 3.8, 19.731], [7.309, 8.951, 23.882], [3.5, 5.447, 22.344], [4.996, 0.151, 19.68], [2.381, 7.195, 22.057], [8.752, 8.95, 22.362], [6.468, 7.247, 17.996], [1.184, 0.997, 16.426], [6.171, 5.56, 19.938], [4.908, 0.198, 21.863], [10.129, 1.942, 23.832], [10.16, 0.188, 21.877], [10.158, 7.157, 19.78], [10.131, 10.303, 16.254], [5.427, 1.718, 14.143], [7.61, 9.128, 18.554], [1.476, 8.115, 14.615], [8.135, 2.007, 17.97], [7.508, 3.239, 11.365], [3.616, 9.015, 20.168], [5.903, 5.25, 14.856], [5.561, 10.222, 14.543], [6.907, 7.214, 14.541], [9.713, 9.932, 10.94], [3.431, 7.224, 18.241], [0.864, 8.731, 16.979], [6.503, 3.586, 14.017], [1.976, 3.704, 16.538], [7.174, 9.376, 13.884], [1.955, 1.494, 11.899], [10.032, 4.286, 15.328], [2.004, 3.169, 13.977]]}, "structure_after_r2SCAN": {"cell_angstrom": [10.5, 10.5, 29.0], "elements": "Si O O O O O Si O O O O O Si Si O Si O O O Si O O O Si O Si Si Si O O Si Si O Si Si Si O O O Si Si O Si O O Si O O O O O Si O Si O O O O Si O Si O Si O O O O O O O O O O O O O O O Hf Hf O O O O O Hf Hf Hf Hf O O O O O O O Hf O Hf Hf O Hf O Hf Hf O O O O O Hf O O O O O O Hf O O O Hf O O Hf Hf O Hf O O Hf O Hf Hf O Hf O O O O O O Hf Hf Lu Lu O Lu Rb O Lu O O Lu O O O O Lu O Rb O", "tags": "110111110011111110000100100001110110001000001000001010101010001011100111111222121221212111212211212222212221112112122112121111122212212211122211111111111111111111", "positions_angstrom": [[1.198, 2.713, 12.722], [1.087, 6.318, 12.853], [5.498, 1.942, 7.683], [5.408, 8.516, 11.754], [9.603, 10.393, 14.228], [3.646, 7.695, 9.94], [2.488, 6.771, 9.312], [3.918, 5.038, 14.947], [8.62, 5.064, 6.583], [3.021, 6.167, 7.889], [3.038, 7.934, 12.486], [10.255, 2.258, 13.36], [3.862, 8.583, 11.292], [9.061, 1.451, 14.12], [7.687, 9.588, 11.6], [1.494, 7.913, 12.961], [7.389, 6.962, 11.114], [2.45, 4.68, 5.68], [6.457, 4.384, 7.912], [3.416, 8.642, 6.144], [3.221, 0.674, 7.323], [8.366, 5.791, 9.038], [1.993, 8.897, 6.94], [6.089, 3.212, 6.861], [0.762, 3.907, 11.749], [8.752, 9.887, 7.205], [2.376, 6.126, 6.375], [6.188, 8.374, 7.695], [5.011, 3.895, 5.857], [3.741, 1.762, 9.79], [0.826, 5.478, 11.495], [3.472, 1.181, 11.299], [9.232, 0.253, 5.906], [8.775, 6.778, 10.246], [3.029, 3.74, 15.176], [0.744, 7.982, 7.467], [3.233, 3.182, 7.676], [9.786, 8.64, 7.378], [1.142, 7.632, 8.992], [7.53, 5.58, 7.699], [8.826, 3.444, 6.484], [0.48, 1.343, 7.523], [0.002, 1.269, 5.964], [3.533, 9.895, 5.114], [2.0, 5.681, 10.392], [3.462, 3.5, 6.076], [7.404, 2.807, 6.013], [4.726, 8.61, 7.077], [8.807, 0.345, 8.525], [3.287, 2.171, 5.17], [9.199, 8.253, 9.866], [3.953, 1.818, 8.225], [9.903, 7.251, 15.411], [2.821, 0.724, 5.717], [9.838, 5.878, 11.041], [9.991, 2.781, 5.557], [4.618, 1.715, 12.242], [9.069, 2.975, 8.026], [6.766, 8.46, 10.862], [6.768, 6.92, 7.277], [9.789, 1.638, 8.584], [0.836, 6.633, 6.537], [0.913, 7.62, 15.854], [7.237, 9.408, 7.031], [3.399, 10.088, 11.023], [10.133, 1.533, 10.141], [8.974, 1.823, 15.743], [3.229, 7.18, 5.463], [1.272, 0.677, 5.203], [0.555, 8.876, 12.111], [7.678, 1.358, 13.358], [6.288, 8.633, 9.304], [1.662, 0.738, 18.912], [9.022, 5.638, 20.184], [1.633, 3.432, 18.852], [10.204, 5.66, 23.756], [2.147, 5.666, 23.795], [7.715, 3.918, 21.987], [2.602, 2.097, 17.496], [0.999, 0.411, 23.376], [8.182, 9.389, 16.265], [10.242, 3.91, 21.798], [2.148, 9.16, 23.795], [6.781, 3.643, 18.662], [4.949, 5.672, 23.737], [10.469, 0.275, 19.747], [3.58, 9.165, 22.26], [10.442, 4.023, 19.651], [2.524, 5.386, 18.064], [0.988, 5.867, 19.353], [4.95, 2.172, 23.738], [9.046, 9.18, 20.157], [10.241, 7.412, 21.799], [4.99, 7.417, 21.778], [1.009, 8.9, 19.604], [9.422, 0.335, 18.041], [8.832, 5.668, 22.283], [6.717, 0.822, 18.612], [8.832, 2.168, 22.282], [1.0, 7.413, 23.377], [7.717, 7.42, 21.987], [6.24, 0.42, 23.37], [4.949, 9.17, 23.734], [2.558, 9.296, 18.36], [1.001, 3.912, 23.377], [2.461, 0.412, 21.977], [4.989, 3.915, 21.782], [3.855, 2.398, 15.639], [6.117, 9.122, 19.883], [3.717, 5.621, 20.057], [6.242, 3.919, 23.37], [7.403, 5.469, 16.427], [9.294, 4.122, 18.054], [7.389, 5.67, 23.8], [4.188, 2.175, 20.096], [2.464, 3.915, 21.98], [10.204, 9.168, 23.754], [8.062, 7.402, 16.097], [9.44, 2.153, 19.999], [2.151, 2.162, 23.795], [9.04, 7.257, 18.099], [6.242, 7.42, 23.367], [4.054, 4.028, 17.966], [1.587, 6.403, 16.6], [5.082, 7.422, 19.517], [7.669, 5.522, 18.468], [3.886, 0.297, 17.901], [3.581, 2.165, 22.263], [7.392, 2.171, 23.805], [7.713, 0.422, 21.988], [5.056, 4.019, 19.648], [7.389, 9.171, 23.801], [3.58, 5.667, 22.262], [5.046, 0.371, 19.595], [2.461, 7.415, 21.975], [8.831, 9.171, 22.281], [6.531, 7.441, 17.928], [1.236, 1.199, 16.361], [6.232, 5.775, 19.868], [4.988, 0.418, 21.781], [10.209, 2.162, 23.751], [10.24, 0.408, 21.796], [10.212, 7.372, 19.693], [10.201, 10.496, 16.176], [5.5, 1.912, 14.107], [7.659, 9.343, 18.456], [1.606, 8.249, 14.545], [8.197, 2.222, 17.896], [7.613, 3.388, 11.237], [3.666, 9.238, 20.088], [5.943, 5.479, 14.756], [5.704, 10.459, 14.679], [6.996, 7.43, 14.454], [9.725, 9.968, 10.918], [3.495, 7.446, 18.167], [0.945, 8.937, 16.88], [6.541, 3.804, 13.929], [2.025, 3.904, 16.464], [7.247, 9.58, 13.888], [1.994, 1.575, 11.907], [10.085, 4.486, 15.237], [2.093, 3.362, 13.892]]}, "run_times": ["melt and quench of 2 cells with the learned potential PET-MAD, 64 runs (162 atoms): 2,003 to 5,338 s each on 4 vCPUs (AMD EPYC, Intel Xeon).", "r²SCAN relaxation, 128 runs (162 atoms): 145 to 901 s each on 16 vCPUs (AMD EPYC, Intel Xeon).", "HSE06 single point, 4 runs (162 atoms): 586 to 920 s each on 16 vCPUs (AMD EPYC, Intel Xeon)."]}